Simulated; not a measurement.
{"formula": "LaFe3Al9", "space_group": "C2/m", "property": "electric field gradients and quadrupole couplings", "method": {"name": "r²SCAN", "program": "dft", "known_error": "In our tests on 74 crystals, none a known magnet or with a U, 83 quadrupole couplings lay typically 10% from the measured ones, but small ones can be far off, and in four salts with nearly degenerate d orbitals Fe's Mössbauer splittings were mostly 1.6 to 3 times too large."}, "notes": ["The gradients are for atoms at rest. Vzz is the tensor's principal value of largest size. A coupling is the size of eQVzz/h, for the isotope's tabulated quadrupole moment Q (Stone, IAEA, INDC(NDS)-0833, 2021). A site's number counts its element's sites in the structure's order.", "The gradients are those of the magnetic state, whose order, uneven filling of the orbitals or slight distortion can give a site a gradient or an asymmetry that the structure's symmetry forbids. Where it makes a site's atoms differ, the largest is given. An NQR line leaves out the hyperfine field of that order, which would split it.", "The remaining notes are on the crystal's structure and ground state.", "r²SCAN puts the magnetic metals Cr, Fe and Co too low in energy beside many of their compounds, so one that has been made can seem unstable, most of all where that element is among its competing phases.", "r²SCAN can give a metal moments that are too large, or that the real one lacks, and can choose the wrong order."], "caution": "Some of these results are doubtful; see the notes after them.", "structure": {"cell": {"a": 5.051, "b": 12.785, "c": 6.736, "beta": 110.8}, "sites": [["La", "2a", 0, 0, 0], ["Fe", "2d", 0, 0.5, 0.5], ["Fe", "4e", 0.25, 0.25, 0], ["Al", "2c", 0, 0, 0.5], ["Al", "8j", 0.0992, 0.3837, 0.2208], ["Al", "8j", 0.1742, 0.1783, 0.3414]], "relaxed_in": "r²SCAN", "starting_structure": "a guess, made by putting other elements into another crystal's structure, and relaxing or resizing it with learned potentials"}, "values": {"sites": {"La": {"Vzz_1e21_V_per_m2": 8.6, "asymmetry": 0.71, "isotope": "139La", "quadrupole_coupling_size_MHz": 42.8, "highest_NQR_line_MHz": 8.68}, "Fe1": {"Vzz_1e21_V_per_m2": -2.11, "asymmetry": 0.35}, "Fe2": {"Vzz_1e21_V_per_m2": 2.41, "asymmetry": 0.73}, "Al1": {"Vzz_1e21_V_per_m2": -2.28, "asymmetry": 0.39, "Vzz_axis": "towards a neighbouring Fe", "isotope": "27Al", "quadrupole_coupling_size_MHz": 8.1, "highest_NQR_line_MHz": 2.36}, "Al2": {"Vzz_1e21_V_per_m2": 2.74, "asymmetry": 0.55, "Vzz_axis": "at 89° to its shortest bond (to Fe)", "isotope": "27Al", "quadrupole_coupling_size_MHz": 9.71, "highest_NQR_line_MHz": 2.76}, "Al3": {"Vzz_1e21_V_per_m2": 1.66, "asymmetry": 0.76, "Vzz_axis": "towards a neighbouring Al", "isotope": "27Al", "quadrupole_coupling_size_MHz": 5.9, "highest_NQR_line_MHz": 1.62}}}, "ground_state": {"method": "r²SCAN", "program": "dft", "energy_above_hull_meV_per_atom": 18, "magnetic_order": "ferromagnetic", "kind_of_order_is_decided_in_this_method": false}, "notes_on_the_results": {"notes": ["By Löwdin's projections, Al1's p orbital along the axis of Vzz holds 0.85 electrons, and the two across it 0.71 each on average; Al2's p orbital along the axis of Vzz holds 0.66 electrons, and the two across it 0.81 each on average; Al3's p orbital along the axis of Vzz holds 0.66 electrons, and the two across it 0.78 each on average. These counts move charge from anions to cations, so they compare only between sites with like neighbours, and to about 0.03 electron. In our tests an imbalance of under 0.2 electron followed the gradient poorly.", "At La, Fe1 and Fe2, a coarser mesh of k-points may change the gradient by up to a quarter, or by 0.04 × 10²¹ V/m² where it is small.", "The remaining notes are on the crystal's structure and ground state.", "The magnetic order is undecided, since the lowest states are too close to rank with confidence."]}, "run_times": {"this_property": ["r²SCAN single point with electric field gradients, 2 runs (13 atoms, spin-polarised): 39 s (450 k-points) and 69 s (900 k-points) on 16 vCPUs (AMD EPYC).", "r²SCAN single point (13 atoms, 640 k-points, spin-polarised): 59 s on 16 vCPUs (AMD EPYC).", "Together these used 45 vCPU-minutes."]}}